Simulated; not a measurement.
{"formula": "ScCo2Sn", "space_group": "Fm-3m", "property": "orbital make-up of the electronic states", "method": {"name": "r²SCAN, with Löwdin's projections of the states", "program": "our DFT code", "known_error": "In our tests on 61 crystals, our DFT code and VASP agreed within 0.05 eV on a centre and 1 point on a share nine times in ten, but another choice of orbitals often changes a share by 10 to 60% of itself, and typically moves a centre by 0.1 eV, or by 0.3 for an early metal's d and 0.7 for a metal's p."}, "notes": ["Our DFT code projects the states on free atoms' orbitals, made orthogonal by Löwdin's method, and our own script averages over energy, so counts and shares are approximate.", "A shell's centre is the mean energy of the middle 80% of its filled states, over all its element's atoms, and its marks are the means around their 10% and 90% points. Its count includes its share of the bonds, so a formally empty shell has one too.", "Energies are from the Fermi level, and states are counted down to −12 eV, or −17 for Sc 3d, Sn 5s and Sn 5p. A shell may have gaps between its marks, so its centre is a mean and needn't be a level. Weight in a distant band can pull a mark far out, and the centre too.", "Densities of states are of both spins, and are converged to about 5%, except beside narrow peaks and in dips. Those at the Fermi level are averaged over about 0.1 eV, so beside a steep edge they take in its tail.", "The rest of the states lies in shells that aren't named, such as most elements' outer s, or in no orbital, as between the atoms. Most metals' empty p shells aren't projected on, so their neighbours' counts and shares take in part of that weight.", "The d shell of Sc is wide enough to take in part of the neighbours' states, so its weight in the filled states and at the Fermi level can be too high.", "These states are calculated without spin–orbit coupling, which would split Sn 5p.", "The remaining notes are on the crystal's structure and ground state.", "r²SCAN can give a metal moments that are too large, or that the real one lacks, and can choose the wrong order."], "caution": "The crystal's structure or ground state is in some doubt; see the notes after the results.", "values": {"filled_shells": {"Sc 3d": {"electrons_per_atom": 2.1, "centre_eV": -2.26, "lower_mark_eV": -5.7, "upper_mark_eV": -0.7}, "Co 3d": {"electrons_per_atom": 7.9, "centre_eV": -2.04, "lower_mark_eV": -3.6, "upper_mark_eV": -1.0}, "Sn 5s": {"electrons_per_atom": 1.3, "centre_eV": -8.65, "lower_mark_eV": -9.8, "upper_mark_eV": -5.2}, "Sn 5p": {"electrons_per_atom": 3.3, "centre_eV": -3.76, "lower_mark_eV": -5.6, "upper_mark_eV": -1.3}}, "states_at_the_fermi_level_per_eV_per_atom": 0.26, "mean_states_per_eV_per_atom_in_ranges_from_the_fermi_level": {"−1.5 to 0 eV": 1.17, "−0.3 to 0 eV": 0.26, "0 to 0.3 eV": 0.29, "0 to 1.5 eV": 0.53}, "shares_at_the_fermi_level_percent": {"Co 3d": 51, "Sc 3d": 20, "Sn 5p": 15, "Sn 5s": 1, "the rest": 13}, "states_at_the_fermi_level_per_eV_per_atom_of_its_element": {"Sc 3d": 0.21, "Co 3d": 0.26, "Sn 5s": 0.01, "Sn 5p": 0.15}}, "structure": {"cell": {"a": 6.218}, "sites": [["Sc", "4a", 0, 0, 0], ["Co", "8c", 0.25, 0.25, 0.25], ["Sn", "4b", 0.5, 0.5, 0.5]], "relaxed_in": "r²SCAN", "starting_structure": "a measured one from the Crystallography Open Database"}, "ground_state": {"method": "r²SCAN", "program": "our DFT code", "energy_above_hull_meV_per_atom": 0, "magnetic_order": "antiferromagnetic"}, "notes_on_the_results": {"notes": ["Within 1.5 eV of the Fermi level the density of states, per eV and atom and averaged over about 0.1 eV, is highest (2.83) at −1.20 eV. It stays above half of that from −1.98 to −1.02 eV. Within 1.5 eV of the Fermi level it is lowest (0.26) at +0.05 eV.", "The remaining notes are on the crystal's structure and ground state.", "In its magnetic order, a distortion strains the crystal by up to 2.1%, which is averaged out in the structure that is given."]}, "run_times": {"this_property": ["Our DFT code, r²SCAN single point with density of states (8 atoms, 384 k-points, 2,475-point k-mesh for the density of states, spin-polarised): 17 s on 16 vCPUs (AMD EPYC)."]}}